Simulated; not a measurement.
{"formula": "Ce8C4O3", "space_group": "C2/m", "property": "plasma frequency and Fermi velocity", "method": {"name": "r²SCAN", "program": "The DFT code and BoltzTraP2 26.3.1", "known_error": "In our tests on 28 metals, its plasma frequencies missed the measured ones by 13% in the median and were mostly too high, most of all in the magnets Fe and FeSn, at 1.7 and 2.6 times the measured."}, "notes": ["BoltzTraP2 interpolated the bands from 4578 irreducible k-points. The sums over the Fermi surface are at 300 K, without spin–orbit coupling. The plasma frequency is Drude's, unscreened. All electrons are taken to have one mean free path λ, which isn't calculated. Correlations that make electrons heavier are left out.", "These are the figures of the magnetic order that is given, and can change much with that order.", "Where Ce's 4f states lie at the Fermi level, their correlation can make the real velocity and plasma frequency far lower.", "The remaining notes are on the crystal's structure and ground state.", "r²SCAN leaves the 4f electron of trivalent Ce at the Fermi level, which can make an insulator a metal. A partly filled 4f shell has several states in r²SCAN, and a calculation can end in one that is up to 0.1 eV per atom above the lowest.", "r²SCAN can give a metal moments that are too large, or that the real one lacks, and can choose the wrong order."], "caution": "The crystal's structure or ground state is in some doubt; see the notes after the results.", "structure": {"cell": {"a": 10.226, "b": 10.258, "c": 7.241, "beta": 134.76}, "sites": [["Ce", "4g", 0, 0.2463, 0], ["Ce", "4h", 0, 0.2504, 0.5], ["Ce", "4i", 0.2447, 0, 0.4875], ["Ce", "4i", 0.2492, 0, 1.0011], ["C", "2a", 0, 0, 0], ["C", "2d", 0, 0.5, 0.5], ["C", "4e", 0.25, 0.25, 0], ["O", "2c", 0, 0, 0.5], ["O", "4f", 0.25, 0.25, 0.5]], "relaxed_in": "r²SCAN", "starting_structure": "a calculated one from the Alexandria database"}, "values": {"plasma_frequency_eV": 2.71, "rms_fermi_velocity_1e5_m_per_s": 2.3, "resistivity_times_mean_free_path_1e-16_ohm_m2": 21.5, "lowest_plasma_frequency_eV": 2.68, "highest_plasma_frequency_eV": 2.75, "resistivity_times_mean_free_path_along_best_axis_1e-16_ohm_m2": 21.0, "resistivity_times_mean_free_path_along_worst_axis_1e-16_ohm_m2": 21.9, "spin_polarisation_of_current_percent": -66}, "ground_state": {"method": "r²SCAN", "program": "dft", "energy_above_hull_meV_per_atom": 20, "magnetic_order": "ferromagnetic", "kind_of_order_is_decided_in_this_method": false}, "notes_on_the_results": {"notes": ["The plasma frequency is 2.75 eV along b, 2.70 at 5° from the normal to the ab plane and 2.68 at 5° from a, with a root mean square of 2.71.", "The resistivity times λ is 21.0 × 10⁻¹⁶ Ω m² along b, 21.7 at 15° from a and 21.9 at 15° from the normal to the ab plane, with a harmonic mean of 21.5.", "The mean plasma frequency is 1.11 eV for the majority spin and 2.47 eV for the minority spin, which add in squares. In these sums the two spins have 0.74 and 0.22 states per eV and atom, with root-mean-square velocities of 1.07 and 4.39 × 10⁵ m/s. With one relaxation time, the current's spin polarisation is 66%, in favour of the minority spin.", "The remaining notes are on the crystal's structure and ground state.", "The magnetic order is undecided, since the lowest states are too close to rank with confidence."]}, "run_times": {"this_property": ["r²SCAN single point with band energies, 20 runs (15 atoms, 384 k-points, spin-polarised): from 45 s (bands at 297 k-points) to 5.9 min (bands at 516 k-points) on 16 vCPUs, summing to 40 min.", "BoltzTraP2, band interpolation and Boltzmann transport, 4 runs (15 atoms, 22 bands): from 8 s (91 irreducible k-points) to 17 s (1,550 irreducible k-points) on 4 vCPUs (AMD EPYC), summing to 42 s.", "BoltzTraP2, band interpolation and Boltzmann transport (15 atoms, 22 bands, 4,578 irreducible k-points): 58 s on 32 vCPUs (AMD EPYC).", "Together these used 11 vCPU-hours."]}}